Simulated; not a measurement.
{"material": "amorphous Al₉₅Ta₅ oxide", "family": "amorphous high-κ oxides", "design": {"base": "Al", "second": "Ta", "second_percent": 5, "third": null, "third_percent": 0, "fourth": null, "fourth_percent": 0, "nitrogen": 0}, "nominal_atomic_percent": {"Al": 37.25, "O": 60.78, "Ta": 1.96}, "method": "One cell of this glass, which learned potentials quenched from the melt and DFT then relaxed. One cell's values scatter about the glass's. Springs kept the hot anions from pairing. So fast a quench leaves more disorder than a real glass has, and the composition may really crystallise or unmix. VASP then calculated the cells in r²SCAN+rVV10 at one k-point, without spin. A cell counts as relaxed if no force is over 0.15 eV/Å. A learned potential proposes how the ions follow a strain or a field, and directions in which it slides are pinned. That can leave one cell's modulus a fifth too high. The moduli are Voigt's averages, an upper bound. Neighbours are counted within 1.32 times the cation's usual distance to its three nearest anions, and their means are over the cations. The mean bond length averages each kind of bond's median. The formation energy is from the elements' crystals and molecules, whose runs had their own cutoff and k-meshes, with no correction. The electrons' responses are plain r²SCAN's. The spectrum is of independent electrons on a finer mesh, with the empty bands raised by HSE06's shift. Tauc's line is fitted where α is 30,000 to 200,000 per cm, and no gap is given where it ends well below the cells' lowest transitions. The index is at 633 nm, from ε∞ in a finite field, with that spectrum's dispersion.", "check_against_measurements": {"summary": "Against measurements on dense films and bulk glasses of oxides and oxynitrides, this method's mean error, and its root-mean-square error in a change, were: density 1% low and 5% (45 cases); Young's modulus 18% low and 21% (29 cases); index 1% high and 3% (34 cases); dielectric constant κ 3% low and 37% (76 cases); Tauc gap 13% low and 23% (31 cases, and 1 with no value). Over amorphous materials of all sorts, they were 1% high and 2% for 50 bond lengths, and 1% high and 13% for 53 coordination numbers. No formation energy or thermal conductivity was compared.", "properties": {"density": {"bar": "met", "least_change_taken_as_resolved": "12%"}, "Young's modulus": {"bar": "missed, with an error in a change of 21% (23% among films), against a bar of 11% and 64% for predicting no change", "least_change_taken_as_resolved": "26%"}, "refractive index": {"bar": "missed, with an error in a change of 4.1% among films, against a bar of 3.5% and 19% for predicting no change", "least_change_taken_as_resolved": "7%"}, "dielectric constant κ": {"bar": "missed, with an error in a change of 37% (45% among films), against a bar of 15% and 90% for predicting no change", "least_change_taken_as_resolved": "57%"}, "Tauc gap": {"bar": "missed, with an error in a change of 23%, against a bar of 9% and 39% for predicting no change", "least_change_taken_as_resolved": "26%"}, "mean bond length": {"bar": "missed, with an error in a change of 2.7% among films, against a bar of 2% and 22% for predicting no change", "least_change_taken_as_resolved": "4%"}, "mean coordination number": {"bar": "missed, with an error in a change of 13% (15% among films), against a bar of 10% and 69% for predicting no change", "least_change_taken_as_resolved": "17%"}}}, "atoms_in_the_cell": {"Al": 38, "O": 62, "Ta": 2}, "density_g_per_cm3": 3.401, "youngs_modulus_gpa": 147.404, "mean_coordination": 4.45, "mean_bond_length_angstrom": 1.814, "formation_energy_ev_per_atom": -3.198, "static_dielectric_constant": 7.854, "refractive_index": 1.681, "tauc_gap_ev": 5.814, "bulk_modulus_gpa": 111.042, "shear_modulus_gpa": 57.636, "electronic_dielectric_constant": 2.779, "hse06_gap_between_levels_at_gamma_ev": 4.953, "failures": [], "structure_from_the_learned_potential": {"cubic_cell_side_angstrom": 10.523, "positions_angstrom": {"Al": [[8.241, 7.069, 9.286], [5.697, 9.215, 1.206], [7.938, 2.502, 0.16], [4.36, 1.659, 3.045], [0.944, 5.401, 1.103], [10.24, 0.5, 6.84], [10.228, 3.547, 3.539], [6.903, 1.144, 6.259], [2.296, 0.1, 0.643], [9.211, 7.792, 1.762], [2.979, 7.748, 0.54], [1.985, 2.391, 1.854], [8.553, 5.288, 1.598], [1.129, 3.792, 6.706], [7.31, 3.934, 5.016], [9.972, 4.283, 8.782], [5.914, 3.957, 2.269], [1.391, 6.424, 8.784], [4.163, 6.557, 3.362], [0.585, 8.028, 6.619], [0.505, 0.684, 4.056], [9.208, 5.687, 6.561], [2.799, 1.39, 5.938], [3.646, 4.728, 0.907], [8.437, 10.357, 0.91], [3.452, 9.61, 3.806], [7.186, 6.523, 4.152], [7.729, 1.481, 3.486], [5.204, 3.372, 9.74], [2.635, 3.993, 4.508], [10.167, 9.228, 9.336], [3.006, 6.286, 6.295], [9.129, 9.193, 4.616], [3.745, 9.073, 6.744], [6.063, 9.134, 4.286], [1.191, 8.339, 2.697], [0.355, 1.866, 9.512], [7.749, 10.458, 8.45]], "O": [[8.492, 8.82, 8.742], [4.487, 6.335, 7.175], [0.967, 2.952, 8.304], [8.986, 5.836, 8.32], [8.612, 3.033, 4.099], [9.971, 8.661, 3.187], [7.464, 3.979, 1.286], [2.956, 7.889, 3.238], [10.233, 9.428, 6.067], [2.021, 3.896, 1.009], [6.504, 4.8, 3.745], [8.218, 0.7, 9.926], [7.445, 9.045, 1.551], [2.8, 7.233, 9.367], [3.314, 5.617, 4.698], [4.788, 3.28, 0.941], [8.308, 6.538, 2.799], [0.124, 0.275, 8.586], [4.678, 5.35, 2.206], [5.03, 9.802, 2.789], [5.663, 7.371, 3.761], [9.898, 4.103, 6.937], [0.534, 5.347, 9.83], [6.814, 2.954, 9.446], [1.63, 9.899, 3.677], [9.81, 9.265, 0.537], [10.248, 6.821, 5.819], [2.36, 7.979, 6.395], [6.021, 2.266, 3.059], [4.518, 9.087, 5.218], [4.722, 7.926, 0.457], [8.52, 0.772, 7.032], [0.662, 2.109, 3.042], [3.616, 0.855, 4.464], [5.581, 10.445, 10.441], [6.193, 0.28, 7.667], [3.356, 0.231, 7.106], [9.522, 2.999, 9.934], [0.471, 7.939, 8.422], [1.098, 1.364, 0.483], [1.77, 5.483, 7.287], [4.241, 2.129, 8.944], [0.956, 1.214, 5.768], [4.651, 8.76, 8.203], [3.225, 3.089, 3.183], [6.595, 2.786, 6.034], [8.703, 6.63, 0.385], [3.217, 1.039, 1.789], [9.274, 0.425, 4.159], [4.418, 5.057, 9.729], [0.874, 4.148, 4.753], [2.764, 3.146, 6.079], [0.373, 6.989, 1.769], [2.922, 10.222, 9.64], [1.945, 9.013, 1.165], [7.786, 5.554, 5.609], [6.792, 0.317, 4.676], [2.59, 6.176, 1.137], [8.218, 1.364, 1.751], [7.626, 8.331, 4.788], [10.115, 4.515, 2.046], [6.566, 6.861, 9.105]], "Ta": [[4.534, 0.313, 8.925], [4.773, 6.882, 8.928]]}}, "structure_relaxed_by_dft": {"cubic_cell_side_angstrom": 10.512, "positions_angstrom": {"Al": [[8.24, 7.064, 9.272], [5.7, 9.199, 1.214], [7.93, 2.498, 0.156], [4.358, 1.646, 3.032], [0.942, 5.393, 1.105], [10.224, 0.515, 6.829], [10.213, 3.543, 3.535], [6.887, 1.141, 6.252], [2.283, 0.088, 0.641], [9.199, 7.788, 1.762], [2.98, 7.734, 0.549], [1.982, 2.382, 1.851], [8.545, 5.283, 1.594], [1.127, 3.789, 6.69], [7.289, 3.937, 5.02], [9.97, 4.278, 8.767], [5.909, 3.951, 2.265], [1.391, 6.421, 8.772], [4.159, 6.545, 3.349], [0.584, 8.03, 6.6], [0.503, 0.683, 4.052], [9.204, 5.685, 6.546], [2.802, 1.389, 5.931], [3.639, 4.713, 0.904], [8.439, 10.352, 0.914], [3.447, 9.594, 3.811], [7.179, 6.517, 4.148], [7.722, 1.484, 3.487], [5.196, 3.364, 9.725], [2.64, 3.987, 4.498], [10.164, 9.227, 9.321], [3.0, 6.279, 6.277], [9.113, 9.194, 4.613], [3.743, 9.059, 6.746], [6.058, 9.119, 4.285], [1.186, 8.325, 2.707], [0.355, 1.869, 9.506], [7.738, 10.449, 8.442]], "O": [[8.487, 8.813, 8.732], [4.478, 6.329, 7.162], [0.963, 2.962, 8.297], [8.995, 5.835, 8.305], [8.598, 3.038, 4.105], [9.957, 8.667, 3.182], [7.457, 3.973, 1.282], [2.953, 7.876, 3.242], [10.218, 9.431, 6.058], [2.017, 3.885, 1.001], [6.496, 4.798, 3.74], [8.21, 0.701, 9.917], [7.45, 9.037, 1.558], [2.798, 7.225, 9.365], [3.315, 5.609, 4.685], [4.784, 3.265, 0.937], [8.304, 6.53, 2.799], [0.123, 0.287, 8.574], [4.681, 5.34, 2.193], [5.025, 9.789, 2.79], [5.656, 7.362, 3.75], [9.884, 4.095, 6.914], [0.534, 5.349, 9.821], [6.807, 2.951, 9.429], [1.629, 9.884, 3.688], [9.804, 9.256, 0.533], [10.239, 6.82, 5.8], [2.358, 7.971, 6.382], [6.014, 2.262, 3.057], [4.52, 9.077, 5.222], [4.724, 7.912, 0.46], [8.504, 0.777, 7.024], [0.658, 2.104, 3.038], [3.614, 0.852, 4.458], [5.582, 10.429, 10.438], [6.18, 0.276, 7.661], [3.348, 0.228, 7.101], [9.513, 2.998, 9.922], [0.478, 7.939, 8.405], [1.094, 1.36, 0.484], [1.766, 5.478, 7.276], [4.216, 2.129, 8.941], [0.96, 1.218, 5.761], [4.648, 8.751, 8.204], [3.221, 3.078, 3.173], [6.561, 2.782, 6.023], [8.693, 6.627, 0.384], [3.206, 1.024, 1.786], [9.261, 0.436, 4.158], [4.413, 5.047, 9.721], [0.879, 4.141, 4.742], [2.766, 3.145, 6.072], [0.371, 6.977, 1.78], [2.914, 10.194, 9.629], [1.943, 8.993, 1.172], [7.771, 5.557, 5.611], [6.785, 0.312, 4.667], [2.591, 6.165, 1.151], [8.209, 1.368, 1.752], [7.617, 8.319, 4.788], [10.104, 4.507, 2.044], [6.568, 6.854, 9.091]], "Ta": [[4.529, 0.311, 8.921], [4.768, 6.87, 8.923]]}}, "run_times": ["melt and quench on the learned potential PET-MAD-S 1.6 (with VASP's single points, to correct its pressure), 6 runs (102 atoms): 7,473 to 7,563 s each on 4 vCPUs (AMD EPYC).", "r²SCAN+rVV10 relaxation in VASP, 6 runs (102 atoms): 227 to 491 s each on 16 vCPUs (AMD EPYC).", "r²SCAN response to a field in VASP, 4 runs (102 atoms): 699 to 1,402 s each on 16 vCPUs (AMD EPYC).", "r²SCAN+rVV10 force constants in VASP, 4 runs (102 atoms): 402 to 657 s each on 16 vCPUs (AMD EPYC).", "r²SCAN+rVV10 elastic constants in VASP, 6 runs (102 atoms): 516 to 1,058 s each on 16 vCPUs (AMD EPYC, Intel Xeon).", "HSE06 levels in VASP, 4 runs (102 atoms): 90 to 175 s each on 16 vCPUs (AMD EPYC).", "r²SCAN optical spectrum in VASP, 4 runs (102 atoms): 460 to 965 s each on 16 vCPUs (AMD EPYC, Intel Xeon)."]}